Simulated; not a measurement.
{"formula": "Ba6O5Se", "space_group": "C2/m", "property": "Bader charges", "method": {"name": "r²SCAN, with Bader's analysis of the density", "program": "our DFT code", "known_error": "In our tests on over 100 crystals, our DFT code's and VASP's mean charges of an element differed by 0.01 e in the median, and by about 0.3 e at most, in perchlorates, where our DFT code's match a calculation with all the electrons."}, "notes": ["A Bader charge is not an oxidation state: in a salt it's usually smaller, and in an alloy it also counts how the atoms share the space.", "Our own script averages the atoms' charges, and gives any maximum of the density on a bond between two like atoms of a non-metal or metalloid to those atoms.", "The remaining notes are on the crystal's structure and ground state.", "The gap in r²SCAN is typically 20 to 30% too narrow, by our tests."], "structure": {"cell": {"a": 7.066, "b": 12.195, "c": 7.042, "beta": 109.87}, "sites": [["Ba", "4i", 0.2431, 0, 0.792], ["Ba", "8j", 0.2172, 0.1843, 0.2508], ["O", "2a", 0, 0, 0], ["O", "4g", 0, 0.3364, 0], ["O", "4h", 0, 0.1754, 0.5], ["Se", "2d", 0, 0.5, 0.5]], "relaxed_in": "r²SCAN", "starting_structure": "a calculated one from the Alexandria database"}, "values": {"mean_charges_e": {"Ba": 1.47, "O": -1.48, "Se": -1.4}, "mean_basin_volumes_Å3": {"Ba": 25.9, "O": 18.8, "Se": 36.3}}, "ground_state": {"method": "r²SCAN", "program": "our DFT code", "energy_above_hull_meV_per_atom": 96, "magnetic_order": "none"}, "run_times": {"this_property": ["Our DFT code, r²SCAN single point with Bader charges (12 atoms, 135 k-points): 34 s on 4 vCPUs (AMD EPYC)."]}}